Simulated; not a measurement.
{"formula": "Sc8CO3N3", "space_group": "R-3m", "property": "plasma frequency and Fermi velocity", "method": {"name": "r²SCAN", "program": "The DFT code and BoltzTraP2 26.3.1", "known_error": "In our tests on 28 metals, its plasma frequencies missed the measured ones by 13% in the median and were mostly too high, most of all in the magnets Fe and FeSn, at 1.7 and 2.6 times the measured."}, "notes": ["BoltzTraP2 interpolated the bands from 146 irreducible k-points. The sums over the Fermi surface are at 300 K, without spin–orbit coupling. The plasma frequency is Drude's, unscreened. All electrons are taken to have one mean free path λ, which isn't calculated. Correlations that make electrons heavier are left out."], "values": {"plasma_frequency_eV": 3.72, "rms_fermi_velocity_1e5_m_per_s": 4.61, "resistivity_times_mean_free_path_1e-16_ohm_m2": 17.2, "lowest_plasma_frequency_eV": 3.65, "highest_plasma_frequency_eV": 3.88, "resistivity_times_mean_free_path_along_best_axis_1e-16_ohm_m2": 16.2, "resistivity_times_mean_free_path_along_worst_axis_1e-16_ohm_m2": 17.7}, "structure": {"cell": {"a": 6.368, "c": 15.657}, "sites": [["Sc", "6c", 0, 0, 0.2446], ["Sc", "18h", 0.1614, 0.8386, 0.0828], ["C", "3a", 0, 0, 0], ["O", "9e", 0.5, 0, 0], ["N", "9d", 0.5, 0, 0.5]], "relaxed_in": "r²SCAN", "starting_structure": "a calculated one from the Alexandria database"}, "ground_state": {"method": "r²SCAN", "program": "dft", "energy_above_hull_meV_per_atom": 15, "magnetic_order": "none"}, "notes_on_the_results": {"notes": ["The plasma frequency is 3.65 eV in the ab plane and 3.88 along c, with a root mean square of 3.72. On their own k-mesh, these sums have 0.31 states per eV and atom at the Fermi level.", "The resistivity times λ is 17.7 × 10⁻¹⁶ Ω m² in the ab plane and 16.2 along c, with a harmonic mean of 17.2."]}, "run_times": {"this_property": ["r²SCAN single point with band energies (15 atoms, 6×6×6 k-mesh, bands at 49 k-points): 16 s on 4 vCPUs (AMD EPYC).", "r²SCAN single point with band energies, 2 runs (15 atoms, 6×6×6 k-mesh): 8 s (bands at 146 k-points) and 22 s (bands at 320 k-points) on 16 vCPUs (AMD EPYC).", "BoltzTraP2, band interpolation and Boltzmann transport, 2 runs (15 atoms, 3 bands): 4 s (49 irreducible k-points) and 4 s (146 irreducible k-points) on 4 vCPUs (AMD EPYC).", "Together these used 9.6 vCPU-minutes."]}}